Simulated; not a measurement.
{"formula": "SrMo6Se4S4", "space_group": "P1", "property": "surface energy and work function", "of": {"face": "(1 0 0)", "terminations": ["half a plane of Sr, with Se at 0.98 Å beneath it as cut", "half a plane of Sr, with S at 0.76 Å beneath it as cut"]}, "method": {"name": "r²SCAN on a slab", "program": "dft", "known_error": "In our r²SCAN tests, work functions were 0.2 eV too low on average and up to 0.7 (37 faces of 16 crystals), and five elements' mean surface energies within 21% of measurement; compounds' are untested."}, "notes": ["The surface stress is rough: in our test on one face of a metal, it went from 0.8 to 1.9 N/m with the mesh and the thickness.", "The cut leaves half of one plane on each side, and a face that ends in a whole plane can have very different values.", "The cut breaks 4.4 Sr–S (2.89 to 3.23 Å), 4.4 Sr–Se (3.13 to 3.44 Å), 2.2 Mo–S (2.65 Å) and 2.2 Mo–Se (2.69 Å) bonds per nm², for the two new faces together.", "The slab's two sides differ, so its energy and stress are their means, and any pair of numbers is in the order of the terminations.", "The slab is bare and stoichiometric. A learned potential (PET-OMat) chose its cut and starting positions, from which r²SCAN relaxed it, with its middle held. A reconstruction may have been missed, and no other thickness was tried."], "caution": "The crystal's structure or ground state is in some doubt; see the notes after the results.", "structure": {"cell": {"a": 6.798, "b": 6.747, "c": 6.751, "alpha": 91.43, "beta": 89.99, "gamma": 91.03}, "sites": [["Sr", "1a", 0, 0, 0], ["Mo", "1a", 0.2516, 0.4013, 0.4433], ["Mo", "1a", 0.4427, 0.546, 0.7541], ["Mo", "1a", 0.4653, 0.7489, 0.4205], ["Mo", "1a", 0.5783, 0.2229, 0.5799], ["Mo", "1a", 0.599, 0.4277, 0.2478], ["Mo", "1a", 0.7824, 0.5723, 0.5609], ["Se", "1a", 0.1436, 0.733, 0.6195], ["Se", "1a", 0.2715, 0.5961, 0.1217], ["Se", "1a", 0.3931, 0.1007, 0.252], ["Se", "1a", 0.7672, 0.3757, 0.8806], ["S", "1a", 0.2687, 0.2238, 0.7422], ["S", "1a", 0.639, 0.8632, 0.7285], ["S", "1a", 0.7754, 0.7454, 0.2582], ["S", "1a", 0.888, 0.2612, 0.3891]], "relaxed_in": "r²SCAN", "starting_structure": "a guess, made by putting other elements into another crystal's structure, and relaxing or resizing it with learned potentials", "slab": {"atoms": 60, "thickness_A": 13.6, "surface_cell": {"a": 6.75, "b": 13.49, "gamma": 88.6}}}, "values": {"mean_surface_energy_J_per_m2": 0.54, "work_function_eV": [3.88, 4.31], "mean_tensile_surface_stress_averaged_over_directions_N_per_m": -0.6, "outer_atoms_move_out_from_slab_middle_A": [{"Sr": -0.73}, {"Sr": -0.89}]}, "ground_state": {"method": "r²SCAN", "program": "dft", "energy_above_hull_meV_per_atom": 0, "magnetic_order": "none"}, "notes_on_the_results": {"notes": ["Another cut of this face gives 0.58 J/m², as the mean of its two sides.", "The remaining notes are on the crystal's structure and ground state.", "The ground state's bands, in r²SCAN, touch or overlap only slightly, and that functional can close a real gap."]}, "run_times": {"this_property": ["The learned potential PET-OMat, first guess at the structure, which DFT may not use (15 atoms): 9 s on 4 vCPUs (AMD EPYC).", "The learned potential PET-OMat, screening and relaxations of candidate slabs, 3 runs (at most 112 atoms): from 67 s (1 face) to 4.8 min (14 faces) on 16 vCPUs (AMD EPYC), summing to 7.2 min.", "r²SCAN relaxation in a fixed cell, 5 runs (cell with vacuum): from 2.1 min (30 atoms, 36 k-points, 8 steps) to 4.9 min (60 atoms, 18 k-points, 9 steps) on 16 vCPUs (Intel Xeon), summing to 17 min.", "r²SCAN single point, 10 runs: from 45 s (15 atoms, 672 k-points) to 6.5 min (60 atoms, 40 k-points, cell with vacuum) on 16 vCPUs, summing to 23 min.", "Together these used 13 vCPU-hours.", "These runs were for 5 cuts of its faces together."]}}